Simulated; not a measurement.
{"subject": "Segregation of B as an interstitial to the coincidence interface of tetragonal WSi2(110) with Ta-terminated WC-type TaN(0001)", "series": ["Guests as interstitials at the coincidence interface of tetragonal WSi2(110) with Ta-terminated WC-type TaN(0001), in which the guest changes", "B as an interstitial at the interfaces of WSi2 (C11b), in which the other material or the faces that meet changes"], "method": "Plane-wave PAW r²SCAN, at a cutoff of 510 eV, with no spin–orbit coupling, zero-point energy or entropy. The periodic cell has 135 sites and one guest for every 0.71 nm² of the interface, 9.0 Å from its images. Its size is fixed, and its second interface, whose atoms are held, is 13.7 Å away across the WSi2. The learned potential PET-MAD proposed forms at the interface from 66 starts. r²SCAN relaxed 6 of those forms, mostly the likeliest to be lowest. The perfect crystal, in a cell of 81 sites, was searched likewise. Throughout, the perfect crystal included, the guest is an added atom. It may prefer another sort of site, which isn't compared here. A guest beside a vacancy wasn't tried, and a large one may lie lower there. Nor was it tried on the sites of the TaN or inside that, where it may lie lower. Relaxations ran to 0.015 eV/Å, looser than the program's default, on 6 k-points with a Gaussian smearing of 0.25 eV. Each energy is a single point on 34 k-points, at a smearing of 0.15 eV, with a search for lower electronic states, extrapolated to no smearing. In those the program solves a few k-points and interpolates to the rest, which isn't its default, and the search's trials take a coarser mesh. The other cells' meshes are about as dense. The other methods are such single points on r²SCAN's lowest structures, scaled to their own volume of WSi2: PBEsol (480 eV, lengths × 0.9988) and RPBE (480 eV, lengths × 1.011). Neighbours are an element's atoms up to 1.25 times as far as its nearest. A segregation energy is a form's energy less that of the guest's lowest form in the perfect crystal, so a negative one means that the interface binds it. The perfect crystal's lowest form was also relaxed in r²SCAN in a cell of 432 sites. That changes its lowest energy by -0.40 eV in r²SCAN, -0.30 eV in PBEsol and -0.27 eV in RPBE, and the segregation energies count from there. Whether the guest would dissolve or precipitate isn't tested.", "known_errors": "In our tests on 6 cases at interfaces, twice the area moved the lowest segregation energy by 0.04 eV on average (8% of the mean size, and at most 0.11 eV), and the change in the work of separation by 0.07 eV on average (8% of the mean size, and at most 0.18 eV). Harder searches on other potentials found a form over 0.05 eV lower, in the bulk or at the interface, in none of 20 random cases, and on the faces in 4 of 20. None of those tests had a compound wire or SiO2. An added guest in a conducting compound has many forms. In MoSi2 and WSi2 a defect's energy can converge slowly with the cell's size. So a weak binding's sign may differ at a lower coverage. ", "lab_check": "Too few measurements could be compared to pass or fail our segregation energies at interfaces. Against the only one, a loosely measured enthalpy at Al's interface with Al₂O₃, r²SCAN bound the guest too weakly, by 57% of the measured size.", "clean_interface": {"method": "r²SCAN", "surface_cells_of_wire_and_partner": [4, 9], "angle_between_their_shortest_lattice_vectors_deg": 0.2, "wire_strain_percent": 0, "partner_principal_strains_percent": [3.1, 2.3], "wire_thickness_A": 13.7, "partner_thickness_A": 11.0, "wire_atoms_in_a_full_layer": 12, "wire_atoms_added_at_the_interface": 0, "wires_outer_layers": [{"atoms": 12, "spacing_from_the_partners_first_layer_A": 2.37}], "pairs_across_the_interface": {"Si-N": {"shortest_A": 3.71}, "Si-Ta": {"shortest_A": 2.53, "within_3.37_A": {"pairs_per_nm2": 26.8, "mean_A": 2.85}}, "W-N": {"shortest_A": 3.86}, "W-Ta": {"shortest_A": 2.58, "within_3.98_A": {"pairs_per_nm2": 24.0, "mean_A": 3.27}}}, "work_of_separation_J_m2": 4.76, "work_of_parting_one_layer_within_the_wire_J_m2": 4.04, "found_by": "learned potentials' searches over translations and the number of the wire's formula units, with the lowest forms relaxed in r²SCAN. The orientation and termination were chosen, and the interface was kept sharp."}, "in_the_perfect_crystal": [{"form": "interstitial", "r²SCAN": {"nearest_site_of_the_clean_cell_A": 1.74, "guest_to_neighbours_A": {"Si": [1.99, 1.99, 1.99, 1.99], "W": [2.49, 2.49, 2.49, 2.49]}, "guest_Voronoi_volume_A3": 8.9, "largest_move_of_the_host_A": 0.26, "guest_Bader_charge_e": -2.37}}], "at_the_interface": [{"form": "interstitial, 0.2 Å from the plane", "such_places_per_nm2": 1.41, "r²SCAN": {"nearest_site_of_the_clean_cell_A": 1.43, "guest_to_neighbours_A": {"Si": [1.91, 1.95], "Ta": [2.2, 2.24, 2.41], "W": [2.38, 2.55]}, "guest_Voronoi_volume_A3": 10.0, "largest_move_of_the_host_A": 0.5, "guest_Bader_charge_e": -2.17, "segregation_energy_eV": -2.45}}, {"form": "interstitial, 0.2 Å from the plane", "such_places_per_nm2": 1.41, "r²SCAN": {"nearest_site_of_the_clean_cell_A": 1.59, "guest_to_neighbours_A": {"Si": [1.93, 1.96], "Ta": [2.2, 2.29, 2.43], "W": [2.41, 2.53]}, "guest_Voronoi_volume_A3": 10.3, "largest_move_of_the_host_A": 0.36, "guest_Bader_charge_e": -2.27, "segregation_energy_eV": -2.29}}, {"form": "interstitial, 0.1 Å from the plane", "such_places_per_nm2": 1.41, "r²SCAN": {"nearest_site_of_the_clean_cell_A": 1.46, "guest_to_neighbours_A": {"Si": [1.92, 1.99], "Ta": [2.17, 2.27, 2.49], "W": [2.43, 2.58]}, "guest_Voronoi_volume_A3": 10.4, "largest_move_of_the_host_A": 0.47, "guest_Bader_charge_e": -2.16, "segregation_energy_eV": -2.28}}, {"form": "interstitial, on the plane", "such_places_per_nm2": 1.41, "r²SCAN": {"nearest_site_of_the_clean_cell_A": 1.86, "guest_to_neighbours_A": {"Si": [1.95, 2.19], "Ta": [2.14, 2.14, 2.42], "W": [2.16]}, "guest_Voronoi_volume_A3": 10.3, "largest_move_of_the_host_A": 0.3, "guest_Bader_charge_e": -1.82, "segregation_energy_eV": -1.97}}, {"form": "interstitial, on the plane", "such_places_per_nm2": 1.41, "r²SCAN": {"nearest_site_of_the_clean_cell_A": 1.54, "guest_to_neighbours_A": {"Si": [1.93, 1.99], "Ta": [2.16, 2.21, 2.37], "W": [2.39, 2.59]}, "guest_Voronoi_volume_A3": 10.0, "largest_move_of_the_host_A": 0.41, "guest_Bader_charge_e": -2.1, "segregation_energy_eV": -1.89}}], "lowest_form": {"segregation_energy_eV": {"r²SCAN": -2.45, "PBEsol": -2.41, "RPBE": -2.37}, "agreement": "The methods agree on the sign. In r²SCAN, PBEsol and RPBE the interface binds the guest. They span 0.08 eV, or 3% of the largest."}, "cohesion": {"method": "The cell is parted between its two materials by 13 Å of vacuum, with a dipole correction, and relaxed. The change in the work of separation is the guest's energy on the faces less that in its lowest form at the interface (Rice and Wang's measure), so a positive one strengthens it and a negative one embrittles it. This is ideal brittle parting, with no plasticity, and it matters only as far as the guest gathers there. r²SCAN relaxed 6 of the potential's forms on the faces. The two materials stay joined at the cell's second interface.", "lab_check": "This sort missed its lab check, of the sign of a guest's effect on adhesion. With the guest in the lowest form that counted on either face, r²SCAN (in some cases r²SCAN+rVV10) had the right sign in 12 of 13 cases where it lowers a measured adhesion, and in 6 of 11 where it raises one (3 of 11 before we found values on oxides' faces unsound, and stopped counting them). With the guest kept on the wire's face those were 9 of 13 and 9 of 11. Most of the measurements are loose, and a bare face can be far more reactive than a real one.", "doubts": ["Some of these results are doubtful; see the notes after them."], "with_the_guest_on_the_face_of_the_wire": {"form": "added, 1.0 Å beyond the outermost plane of the face of WSi2", "r²SCAN": {"guest_to_neighbours_A": {"Si": [1.87, 1.87], "W": [2.4, 2.4]}, "largest_move_of_the_host_A": 0.31, "guest_Bader_charge_e": -1.93, "change_in_work_function_eV": 0.46, "segregation_energy_eV": -2.47}, "change_in_work_of_separation_eV_per_guest": {"r²SCAN": -0.02, "PBEsol": 0.14, "RPBE": -0.05}, "at_this_coverage": {"r²SCAN": {"J_m2": 0.0, "percent_of_the_clean_work": -0.1}}, "agreement": "In PBEsol it raises the work of this parting, which isn't the easiest. In r²SCAN and RPBE the value is within 0.05 eV of zero. They span 0.19 eV, or 136% of the largest."}, "with_the_guest_on_the_face_of_the_other_material": {"form": "added, 1.3 Å beyond the outermost plane of the face of TaN", "r²SCAN": {"guest_to_neighbours_A": {"Ta": [2.18, 2.18, 2.18]}, "largest_move_of_the_host_A": 0.07, "guest_Bader_charge_e": -1.3, "change_in_work_function_eV": 0.07, "segregation_energy_eV": -3.19}, "change_in_work_of_separation_eV_per_guest": {"r²SCAN": -0.74, "PBEsol": -0.34, "RPBE": -0.62}, "at_this_coverage": {"r²SCAN": {"J_m2": -0.17, "percent_of_the_clean_work": -3.5}}, "agreement": "The methods agree on the sign. In r²SCAN, PBEsol and RPBE it lowers the work of separation of the interface. They span 0.40 eV, or 54% of the largest."}, "notes_on_the_results": {"doubts": ["In r²SCAN, on the faces, the cell without the guest is magnetic, which may be an artefact.", "The clean WSi2 parts more easily within itself, so this isn't where the joint would break, and its own atoms may also gain by staying on the other face."]}}, "structure": {"about": "The lowest form at the interface, relaxed in r²SCAN, in Å, from the guest outwards. The interface is normal to z.", "cell": [[9.029, 0.0, 0.0], [4.46, 7.851, 0.0], [-0.123, 0.212, 24.719]], "atoms": "B 0.00 0.00 0.00; Si -1.20 0.92 -1.17; Si 1.33 -0.73 -1.22; Ta 1.38 -0.98 1.41; Ta -0.22 1.70 1.45; W -1.00 -1.90 -1.04; Ta -1.65 -0.94 1.48; W 1.19 1.99 -1.05; N -0.21 -0.07 2.92; Si -3.24 -0.52 -0.67; Si 1.25 -3.15 -0.86; Si 0.11 -1.25 -3.31; Si 0.12 1.39 -3.29; Si -0.92 3.35 -0.89; Ta 2.81 1.73 1.41; Si 3.55 0.65 -0.87; Ta -3.22 1.52 1.51; Ta -0.11 -3.61 1.40; W -2.14 0.08 -3.31; N 1.26 2.53 2.84; N 2.79 -0.08 2.91; W 2.40 0.07 -3.27; N 1.31 -2.70 2.88; N -1.76 2.53 2.90; N -1.70 -2.69 2.84; N -3.23 -0.13 2.95; Ta 1.29 -0.95 4.30; Ta -0.24 1.66 4.30; Si -2.10 -2.53 -3.31; Si -3.21 -3.15 -1.21; Ta -1.72 -0.96 4.31; Si -2.17 2.71 -3.26; Si 2.42 -2.56 -3.25; Si 2.37 2.68 -3.24; Si 3.37 3.37 -0.90; Ta -3.22 -3.53 1.31; W 0.14 -3.85 -3.27; Ta -4.77 -0.96 1.51; Ta 2.77 1.66 4.29; Ta -0.20 -3.58 4.27; Si -4.37 -1.23 -3.24; Ta -3.25 1.65 4.32; Si -1.01 0.71 -5.52; Si 1.29 -0.59 -5.54; N -0.23 -0.07 5.73; N 4.29 2.52 2.89; Si 4.63 1.39 -3.22; W -5.45 -1.92 -1.00; W -0.98 -1.90 -5.55; W 1.26 2.02 -5.54; N -4.72 -2.70 2.85; W 5.70 2.17 -1.02; N 2.78 -0.08 5.74; N 1.25 2.54 5.71; Ta -3.21 -3.57 4.25; N 1.29 -2.70 5.71; Si -3.24 -0.59 -5.54; Ta -4.73 -0.96 4.32; N -1.75 2.54 5.74; Si 1.28 -3.22 -5.52; N -1.72 -2.70 5.70; Si -1.01 3.34 -5.55; N -3.25 -0.08 5.75; Si 3.52 0.72 -5.54; W -4.36 -3.86 -3.29; W -3.26 2.03 -5.53; Si -3.24 -3.22 -5.54; Ta 1.27 -0.95 7.16; Si 3.52 3.34 -5.52; Ta -0.24 1.67 7.17; Ta -6.30 -3.60 1.41; Ta -1.74 -0.94 7.14; N 4.26 2.53 5.72; Ta 2.76 1.67 7.15; N -4.73 -2.70 5.72; Si 0.16 1.37 -7.79; Si 0.15 -1.27 -7.81; Ta -0.22 -3.57 7.12; W -5.49 -1.90 -5.52; Ta -3.26 1.67 7.17; W -2.11 0.05 -7.79; W 2.40 0.05 -7.80; Ta -6.22 -3.58 4.28; Si -2.08 -2.57 -7.81; Si -2.14 2.67 -7.80; Si 2.43 -2.56 -7.78; N -0.22 -0.07 8.57; Si 2.39 2.67 -7.79; Ta -3.23 -3.57 7.12; Ta -4.75 -0.95 7.18; W 0.18 -3.87 -7.80; N 1.25 2.53 8.55; Si -4.37 -1.26 -7.79; N 2.76 -0.07 8.60; N 1.27 -2.71 8.55; N -1.78 -2.66 8.48; N -1.76 2.55 8.57; N -3.25 -0.07 8.59; Si 4.66 1.37 -7.81; W -4.34 -3.87 -7.80; N 4.25 2.56 8.55; Si -1.00 0.68 -10.01; Ta -6.24 -3.57 7.16; Ta 1.28 -1.00 10.02; Ta -1.71 -0.92 9.97; Si 1.29 -0.61 -10.07; N -4.75 -2.70 8.59; Ta -0.20 1.68 10.10; W -0.95 -1.93 -10.07; W 1.29 2.02 -10.06; Ta -0.34 -3.49 9.91; Ta 2.80 1.64 10.00; Si -3.20 -0.61 -10.01; Si -0.99 3.32 -10.08; Si 1.32 -3.23 -10.08; Ta -3.24 1.75 10.03; Si 3.53 0.70 -10.08; W -3.23 1.99 -10.05; Ta -3.25 -3.59 9.94; Si -3.19 -3.23 -10.09; Ta -4.74 -0.98 10.11; Si 3.54 3.32 -10.11; W -5.48 -1.92 -10.04; Si 0.13 1.31 -12.10; Si -0.03 -1.04 12.30; Ta -6.29 -3.64 10.05; W -2.12 0.02 -12.29; W 2.39 0.05 -12.31; Si -2.13 -2.41 12.17; Si 2.37 -2.29 12.32; Si -2.17 2.78 12.31; Si 2.26 2.92 12.27; Si -4.29 -1.29 -12.11; W 0.32 -3.95 -12.30; Si 4.53 1.50 12.33; W -4.33 -3.87 -12.31"}, "run_times": ["relaxations with the learned potential PET-MAD, which propose the guest's sites, 4 runs (81 to 135 atoms): 123 to 188 s each on 16 vCPUs (AMD EPYC, Intel Xeon).", "r²SCAN relaxation, 13 runs (81 to 136 atoms): 47 to 1,049 s each on 8 vCPUs (AMD EPYC, Intel Xeon).", "r²SCAN single point, with a search for lower electronic states, in the DFT code, 4 runs (81 to 82 atoms): 194 to 464 s each on 8 vCPUs (AMD EPYC).", "PBEsol stresses of the perfect crystal, for its lattice, in the DFT code (3 atoms): 22 s on 16 vCPUs (AMD EPYC).", "PBEsol single point, with a search for lower electronic states, in the DFT code, 4 runs (81 to 82 atoms): 87 to 263 s each on 8 vCPUs (AMD EPYC, Intel Xeon).", "RPBE stresses of the perfect crystal, for its lattice, in the DFT code (3 atoms): 25 s on 16 vCPUs (AMD EPYC).", "RPBE single point, with a search for lower electronic states, in the DFT code, 4 runs (81 to 82 atoms): 109 to 252 s each on 8 vCPUs (AMD EPYC).", "r²SCAN single point, with a search for lower electronic states, in the DFT code, 6 runs (135 to 136 atoms): 610 to 2,136 s each on 16 vCPUs (AMD EPYC, Intel Xeon).", "PBEsol single point, with a search for lower electronic states, in the DFT code (136 atoms): 345 s on 16 vCPUs (Intel Xeon).", "PBEsol single point, with a search for lower electronic states, in the DFT code, 2 runs (135 atoms): 25 to 65 s each on one H200.", "RPBE single point, with a search for lower electronic states, in the DFT code (136 atoms): 329 s on 16 vCPUs (AMD EPYC).", "RPBE single point, with a search for lower electronic states, in the DFT code, 2 runs (135 atoms): 36 to 62 s each on one H200.", "r²SCAN relaxation, in which at least one calculation stopped for want of memory, 9 runs: 388 to 2,142 s each on 8 vCPUs (AMD EPYC, Intel Xeon).", "r²SCAN relaxation (135 atoms): 15 s on one H200.", "r²SCAN relaxation, 8 runs (135 to 433 atoms): 16 to 25 s each on one H100.", "r²SCAN relaxation (136 atoms): 408 s on 16 vCPUs (Intel Xeon).", "r²SCAN single point, with a search for lower electronic states, in the DFT code (135 atoms): 140 s on one H200.", "r²SCAN single point, with a search for lower electronic states, in the DFT code, 5 runs (136 to 433 atoms): 51 to 144 s each on one H100.", "PBEsol single point, with a search for lower electronic states, in the DFT code, 5 runs (136 to 433 atoms): 20 to 72 s each on one H100.", "RPBE single point, with a search for lower electronic states, in the DFT code, 5 runs (136 to 433 atoms): 22 to 83 s each on one H100."]}